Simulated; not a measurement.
{"formula": "Rb2W2O7", "space_group": "Pbam", "property": "effective masses", "method": {"name": "r²SCAN without spin–orbit coupling or phonons, as the bare bands' conductivity masses, averaged over each edge's carriers at 300 K", "program": "The DFT code and BoltzTraP2 26.3.1", "known_error": "We have no test on bands as narrow as its holes', whose masses depend strongly on the functional, and whose real carriers often hop as small polarons, while in our tests the electrons' masses of 12 semiconductors were 8% off HSE06's."}, "notes": ["A carrier's mass is the harmonic mean over directions.", "The distance to the next band is the least at one k-point, among the states within 0.1 eV of the edge.", "Spin–orbit coupling on its heavy atoms can change the masses markedly.", "Values are capped at 50 mₑ. A heavier mass is only rough, and the interpolation's noise can make it far too light.", "Coordinates of k are in the reciprocal axes of the conventional cell.", "The remaining notes are on the crystal's structure and ground state.", "The gap in r²SCAN is typically 20 to 30% too narrow, by our tests."], "caution": "The crystal's structure or ground state is in some doubt; see the notes after the results.", "structure": {"cell": {"a": 6.139, "b": 14.345, "c": 3.836}, "sites": [["Rb", "4g", 0.1706, 0.1699, 0], ["W", "4h", 0.2177, 0.4366, 0.5], ["O", "2b", 0, 0, 0.5], ["O", "4g", 0.226, 0.4494, 0], ["O", "4h", 0.0805, 0.5793, 0.5], ["O", "4h", 0.1935, 0.8199, 0.5]], "relaxed_in": "r²SCAN", "starting_structure": "a calculated one from the Alexandria database"}, "values": {"electron_mass_mₑ": 1.4, "electron_masses_by_direction_mₑ": {"along c": 0.55, "along a": 4.5, "along b": 25}, "electron_density_of_states_mass_mₑ": 2.6, "effective_density_of_conduction_states_at_300_K_per_cm3": 1e+20, "conduction_bottom_at": "Γ", "distance_to_the_next_conduction_band_eV": 0.0, "hole_mass_mₑ": 3.2, "hole_masses_by_direction_mₑ": {"along c": 1.1, "along a": "over 50", "along b": "over 50"}, "hole_density_of_states_mass_mₑ": 9.2, "effective_density_of_valence_states_at_300_K_per_cm3": 7e+20, "valence_top_at": "zone-boundary point k = (0.5, 0.5, 0.5)", "distance_to_the_next_valence_band_eV": 0.0}, "ground_state": {"method": "r²SCAN", "program": "dft", "energy_above_hull_meV_per_atom": 8, "magnetic_order": "none"}, "notes_on_the_results": {"notes": ["Holes, whose edge lies at the zone-boundary point k = (0.5, 0.5, 0.5): 1.09 mₑ along c, 69 along a and over 5100 along b, with a harmonic mean of 3.23. Their density-of-states mass, with all bands and valleys, is 9.23 mₑ. Two bands meet at the edge, to within 5 meV.", "The remaining notes are on the crystal's structure and ground state.", "The crystal lies 8 meV per atom above another structure of this formula, one from the Materials Project in space group P2_1/c."]}, "run_times": {"this_property": ["r²SCAN single point with band energies, 6 runs (22 atoms, 24 k-points): from 11 s (bands at 42 k-points) to 53 s (bands at 320 k-points) on 16 vCPUs (Intel Xeon), summing to 3.1 min.", "r²SCAN single point with band energies (22 atoms, 24 k-points, bands at 1 k-point): 11 s on 4 vCPUs (Intel Xeon).", "BoltzTraP2, band interpolation and Boltzmann transport (22 atoms, 6 bands, 569 irreducible k-points): 12 s on 4 vCPUs (AMD EPYC).", "Together these used 51 vCPU-minutes."]}}